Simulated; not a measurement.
{"material": "amorphous Si₇₀Al₃₀ oxynitride with 35% N", "nominal_atomic_percent": {"Al": 11.65, "N": 21.4, "O": 39.75, "Si": 27.19}, "how_its_cells_were_made": "The learned potential PET-MAD-S 1.6 cooled 6 melts of about 103 atoms (starting temperature 3600 to 4200 K) at 80 to 93 K/ps, with its pressure corrected to DFT's, to 45% of their starting temperature, and then to 300 K in a few ps. VASP, in r²SCAN+rVV10 without spin, then relaxed each glass's atoms and volume at 0 K. Springs kept the hot anions from pairing. So fast a quench leaves more disorder than a real glass has, and the composition may really crystallise or unmix.", "cell": "Number 6 of 6. One cell's values scatter about the glass's.", "atoms_in_the_cell": {"Al": 12, "N": 22, "O": 41, "Si": 28}, "structure": {"method": "A learned potential's quench, last relaxed in r²SCAN+rVV10 by our DFT code.", "cubic_cell_side_angstrom": 10.742, "positions_angstrom": {"Al": [[9.26, 9.71, 5.35], [6.66, 6.0, 1.3], [3.01, 0.5, 4.47], [10.46, 4.75, 0.16], [6.4, 2.66, 7.8], [6.04, 5.53, 7.06], [6.01, 3.41, 2.75], [9.59, 8.13, 10.74], [8.19, 6.46, 4.48], [5.63, 6.31, 3.97], [0.45, 0.37, 9.87], [2.6, 9.0, 8.4]], "N": [[7.09, 6.9, 2.92], [5.12, 3.64, 6.68], [4.72, 7.87, 4.47], [2.61, 3.33, 2.26], [0.12, 9.35, 6.17], [5.69, 10.21, 0.22], [1.78, 4.66, 4.17], [10.7, 0.23, 2.33], [5.97, 7.37, 0.12], [6.03, 1.29, 6.54], [2.67, 8.37, 6.53], [6.56, 9.73, 2.9], [9.11, 3.85, 9.97], [1.88, 1.45, 10.47], [6.1, 1.89, 9.48], [9.53, 5.27, 4.22], [9.75, 1.17, 9.1], [4.8, 4.96, 2.97], [5.85, 1.9, 1.6], [1.56, 10.66, 8.4], [3.47, 2.44, 5.02], [8.97, 8.63, 1.69]], "O": [[10.51, 1.14, 6.6], [4.04, 0.31, 8.95], [10.29, 9.84, 10.74], [6.31, 10.07, 8.32], [3.9, 3.12, 10.69], [0.12, 5.42, 6.39], [2.24, 0.38, 5.98], [4.01, 8.46, 1.47], [1.27, 4.01, 0.07], [10.56, 6.59, 10.51], [9.21, 0.42, 4.42], [4.61, 10.69, 4.45], [1.17, 8.23, 9.04], [1.79, 9.42, 4.08], [7.49, 4.42, 2.4], [9.33, 2.67, 3.05], [8.41, 2.45, 7.55], [6.32, 2.7, 4.26], [6.68, 6.82, 8.13], [8.34, 10.49, 6.84], [3.93, 8.62, 9.5], [0.83, 7.14, 4.66], [6.27, 4.16, 0.15], [6.76, 5.88, 5.39], [4.48, 6.33, 6.75], [6.42, 9.39, 5.67], [8.37, 8.26, 9.54], [0.2, 3.45, 8.07], [2.59, 0.53, 2.74], [2.59, 6.49, 2.56], [2.42, 6.79, 0.12], [8.56, 8.31, 4.43], [2.41, 4.42, 6.73], [8.13, 0.44, 1.28], [9.97, 4.89, 1.74], [2.94, 2.35, 7.94], [0.82, 2.0, 4.18], [6.91, 4.35, 8.36], [1.44, 5.64, 8.71], [1.5, 8.83, 1.61], [7.84, 5.95, 10.5]], "Si": [[5.32, 2.37, 5.42], [5.51, 9.42, 4.26], [2.36, 2.92, 0.56], [1.34, 8.49, 5.39], [2.68, 1.15, 8.98], [7.76, 8.47, 2.84], [1.46, 10.13, 2.6], [9.08, 4.27, 2.88], [6.49, 0.25, 1.57], [9.2, 0.97, 7.52], [7.56, 4.46, 9.86], [3.04, 4.96, 2.88], [5.46, 2.66, 0.12], [3.99, 7.57, 5.95], [4.88, 8.65, 0.09], [2.08, 3.0, 3.88], [2.62, 7.65, 1.46], [0.41, 5.56, 4.77], [6.62, 10.51, 6.8], [10.16, 1.37, 3.54], [7.11, 7.28, 9.59], [9.45, 10.24, 1.4], [1.03, 4.71, 7.49], [5.59, 0.26, 9.45], [9.63, 2.84, 8.79], [0.94, 0.01, 6.78], [1.28, 6.83, 9.74], [3.44, 3.22, 6.68]]}}, "density": {"method": "The volume that VASP's r²SCAN+rVV10 gave after the learned potential's quench.", "known_error": "It was 4% from the measured density (root mean square) in 45 oxide glasses and dense films.", "g_per_cm3": 2.78}, "thermal_conductivity": {"method": "Calculated by the harmonic theory of Allen and Feldman, in r²SCAN+rVV10 without spin, by our plane-wave PAW DFT code. That relaxed the cell's atoms again at its volume, to 0.003 eV/Å, and found its force constants by perturbation theory, at 500 eV and Γ. They were interpolated to 4×4×4 wavevectors, with the long-ranged forces of the Born charges. A mode's diffusivity sums its couplings to the others by the heat flux, and we gave that sum's delta function a Gaussian's standard deviation of 1.6 meV, which is four spacings of the lower half of the modes. The modes have Bose–Einstein statistics, and the structure is frozen at every temperature. Anharmonicity, the long free paths of sound waves, any electrons' heat and a film's interfaces are left out.", "known_error": "It usually reads low, and it failed its check on films. For about 55 bulk oxide glasses at room temperature, it gave a median 0.8 of the measured value, and 0.65 to 1.1 for eight in ten. About a quarter of those were measured as diffusivities, which we multiplied by our own heat capacities. For 19 oxide and nitride films the median was 0.8 too, but that range was 0.5 to 1.6, and it predicted the changes between one laboratory's films no better than assuming none. In–Zn and In–Ga–Zn oxides read 0.45 to 0.75, and no oxide of Hf or Zr could be checked. Other temperatures are nearly unchecked, and the cold values can be much lower still, as Si₃N₄'s was at 100 K.", "at_300_k_w_per_m_k": 1.15, "along_x_y_and_z_at_300_k_w_per_m_k": [1.13, 1.16, 1.16], "by_temperature_w_per_m_k": {"100 K": 0.485, "150 K": 0.734, "200 K": 0.917, "250 K": 1.05, "300 K": 1.15, "400 K": 1.28, "500 K": 1.36, "600 K": 1.41}}, "dielectric_response": {"method": "Perturbation theory in r²SCAN+rVV10 by our DFT code, on a shifted 2×2×2 mesh, with the ions' part from the harmonic modes at Γ. One soft mode can dominate that part in a cell.", "known_error": "These weren't themselves checked against measurements. In 356 oxide cells both constants were a median 2% above those of a method in VASP, whose static constant erred by about 25% against measured oxides. That one was 1.6 to 1.8 times too high for five of nine films with much La or Zr, and only 0.4 to 0.6 of the four highest measured constants, those of Nb₂O₅, SrTa₂O₆, LaLuO₃ and a bismuth borate.", "electronic_dielectric_constant": 3.0, "static_dielectric_constant": 7.32, "mean_born_charges_e": {"Al": 2.82, "N": -2.16, "O": -1.84, "Si": 3.18}}, "run_times": ["r²SCAN+rVV10 relaxation, perturbation theory with a field and Allen–Feldman sums in our DFT code (103 atoms): 395 s on 16 vCPUs (AMD EPYC)."]}